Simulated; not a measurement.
{"formula": "KCoHfSe3", "space_group": "P2_1/m", "property": "Bader charges", "method": {"name": "r²SCAN, with Bader's analysis of the density", "program": "our DFT code", "known_error": "In our tests on over 100 crystals, our DFT code's and VASP's mean charges of an element differed by 0.01 e in the median, and by about 0.3 e at most, in perchlorates, where our DFT code's match a calculation with all the electrons."}, "notes": ["Sites are numbered by element in the order of the structure's list, and are given only where an element's atoms differ by 0.05 e or more.", "A Bader charge is not an oxidation state: in a salt it's usually smaller, and in an alloy it also counts how the atoms share the space.", "Our own script averages the atoms' charges, and gives any maximum of the density on a bond between two like atoms of a non-metal or metalloid to those atoms.", "The values leave out spin–orbit coupling.", "The remaining notes are on the crystal's structure and ground state.", "r²SCAN's large moments can open a gap in a chalcogenide or pnictide of Fe, Co or Ni that is really a metal, as FeSe is, though a real gap may also be over twice as wide.", "r²SCAN can choose the wrong magnetic order, or give one to a crystal that really has none."], "caution": "The crystal's structure or ground state is in some doubt; see the notes after the results.", "structure": {"cell": {"a": 8.768, "b": 3.83, "c": 9.566, "beta": 112.06}, "sites": [["K", "2e", 0.2268, 0.25, 0.251], ["Co", "2e", 0.081, 0.25, 0.602], ["Hf", "2e", 0.6912, 0.25, 0.1674], ["Se", "2e", 0.1112, 0.25, 0.8636], ["Se", "2e", 0.536, 0.25, 0.8553], ["Se", "2e", 0.7778, 0.25, 0.4605]], "relaxed_in": "r²SCAN", "starting_structure": "a calculated one from the Alexandria database"}, "values": {"mean_charges_e": {"K": 0.82, "Co": 0.43, "Hf": 2.04, "Se": -1.1}, "charges_of_unlike_sites_e": {"Se1": -1.11, "Se2": -1.2, "Se3": -0.99}, "mean_basin_volumes_Å3": {"K": 21.4, "Co": 13.6, "Hf": 13.3, "Se": 32.7}}, "ground_state": {"method": "r²SCAN", "program": "our DFT code", "energy_above_hull_meV_per_atom": 0, "magnetic_order": "antiferromagnetic"}, "notes_on_the_results": {"notes": ["The remaining notes are on the crystal's structure and ground state.", "Against the structure on which the magnetic orders were first compared, the lowest one's relaxation strains the crystal by up to 1.2% and shifts atoms by up to 0.14 Å."]}, "run_times": {"this_property": ["Our DFT code, r²SCAN single point with Bader charges (12 atoms, 144 k-points, spin-polarised): 75 s on 16 vCPUs (Intel Xeon)."]}}